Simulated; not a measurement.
{"formula": "KBaCo2Br8", "space_group": "P-1", "property": "relaxed structure and formation energy", "method": {"name": "r²SCAN+U+rVV10 (U = 2.3 eV on Co)", "program": "dft", "known_error": "On oxides and halides with a U in our tests, it missed measured formation enthalpies by 0.03 eV per atom and volumes by 2% on average. Its competing phases and elements may have used any of our builds. Put on one zero, their energies agreed within 0.13 meV per atom in nine of ten, but about one magnetic run in fifty ended in another state."}, "notes": ["A learned potential took the relaxation's first steps, and DFT finished it. No distortion of lower symmetry was looked for, except any that an order of spins or orbitals brings, so the crystal may be unstable against one.", "The hull is built from a list of measured and predicted phases of these elements, in the same method. Most of those were relaxed by a learned potential and then loosely by DFT, which in a few left the potential's cell as it was.", "The energies of the metals with a U, and of O₂, F₂ and Cl₂, each have a shift that is fitted to measured formation enthalpies.", "A label such as Br1 counts that element's sites, in the structure's order.", "The formation energy is relative to bcc K, bcc Ba, Co's fitted energy and solid Br₂.", "Our list of phases has no other structure of this formula, so none was compared.", "r²SCAN+U+rVV10 can choose the wrong magnetic order, or give one to a crystal that really has none.", "With a U, an order of the d orbitals can distort a crystal far more than it really does."], "caution": "Some of these results are doubtful; see the notes after them.", "structure": {"cell": {"a": 5.82, "b": 7.139, "c": 10.326, "alpha": 99.18, "beta": 99.5, "gamma": 112.36}, "sites": [["K", "1a", 0, 0, 0], ["Ba", "1f", 0.5, 0, 0.5], ["Co", "2i", 0.168, 0.5055, 0.7557], ["Br", "2i", 0.1129, 0.1525, 0.6732], ["Br", "2i", 0.2198, 0.4927, 0.3662], ["Br", "2i", 0.2531, 0.5093, 0.003], ["Br", "2i", 0.4766, 0.858, 0.7841]], "relaxed_in": "r²SCAN+U+rVV10 (U = 2.3 eV on Co)", "before_relaxation": {"source": "a calculated one from the Alexandria database", "space_group": "R-3", "cell": {"a": 7.099, "c": 30.04}, "sites": [["K", "3a", 0, 0, 0], ["Ba", "3b", 0, 0, 0.5], ["Co", "6c", 0, 0, 0.2565], ["Br", "6c", 0, 0, 0.3335], ["Br", "18f", 0.0029, 0.3784, 0.5639]]}}, "values": {"formation_energy_eV_per_atom": -1.228, "energy_above_hull_meV_per_atom": 90, "band_gap_eV": 0.0, "states_at_fermi_level_per_eV_per_atom": 0.015, "unenhanced_sommerfeld_coefficient_mJ_per_K2_per_mol_of_atoms": 0.04, "density_g_per_cm3": 4.08, "volume_Å3_per_atom": 31.63, "magnetic_order": "antiferromagnetic", "kind_of_order_is_decided_in_this_method": true, "net_moment_μB_per_formula_unit": 0.0, "dimensions_of_bonding": 3, "is_polar": false, "nearest_neighbours_Å": {"Co–Br": 2.4, "K–Br": 3.16, "Ba–Br": 3.26}, "neighbours": {"K": "6 Br (2 at 3.16, 2 at 3.36 and 2 at 3.79 Å) [2 more Br at 4.14 Å]", "Ba": "8 Br at 3.26 to 3.47 Å [BaBr₈ cube]", "Co": "4 Br (1 at 2.40, 2 at 2.41 and 1 at 2.51 Å) [CoBr₄, with angles of 96 to 140°]", "Br1": "1 Co at 2.41 Å, 2 Ba at 3.38 and 3.47 Å and 1 K at 3.79 Å", "Br2": "1 Co at 2.40 Å and 1 Ba at 3.29 Å", "Br3": "1 Co at 2.51 Å, 2 Br at 2.89 and 2.94 Å and 1 K at 3.36 Å", "Br4": "1 Co at 2.41 Å, 1 K at 3.16 Å and 1 Ba at 3.26 Å"}, "lowest_mixture_of_other_formulas": [{"formula": "CoBr2", "space_group": "P-3m1", "share_of_atoms": 0.375, "formation_energy_eV_per_atom": -0.679, "structure_is_from": "the Materials Project"}, {"formula": "BaBr2", "space_group": "Pnma", "share_of_atoms": 0.25, "formation_energy_eV_per_atom": -2.556, "structure_is_from": "the Materials Project"}, {"formula": "KCoBr3", "space_group": "Pnma", "share_of_atoms": 0.208, "formation_energy_eV_per_atom": -1.208, "structure_is_by_analogy": true}, {"formula": "KBr3", "space_group": "Pnma", "share_of_atoms": 0.167, "formation_energy_eV_per_atom": -1.036, "structure_is_by_analogy": true}], "energy_above_that_mixture_meV_per_atom": 90}, "notes_on_the_results": {"notes": ["The states at the Fermi level are averaged over about 0.1 eV. The mesh of k-points doesn't resolve so few, so they and the Sommerfeld coefficient are only rough.", "The crystal's relaxation began in space group R-3 with 12 atoms in the primitive cell, and didn't keep that symmetry.", "Through its 8 Br, Ba shares edges with 2 Ba and 2 Co, and corners with 4 Co. Through its 4 Br, Co shares an edge with 1 Ba, and corners with 2 Ba. That count leaves out K.", "Occupations of the d shells' natural orbitals, out of 1 for each spin, with U = 2.3 eV on Co: Co, majority 1.00 × 4, 0.99 and minority 0.99 × 2, 0.17, 0.09, 0.08.", "The electrons with a U may settle in several states, and this is the lowest that a search found in this cell. The orbitals with a U have less symmetry than the starting structure, and the atoms were free to follow.", "Any gap is under 0.05 eV, as the valence and conduction bands touch or nearly do.", "The crystal comes out as a metal with its U, which suits insulators: a U favours moments, and an order of charges or orbitals that would open a gap can be missed."]}, "run_times": {"relaxation_and_ground_state": ["The learned potential PET-OMat, first guess at the structure, which DFT may not use (12 atoms): 8 s on 4 vCPUs (Intel Xeon).", "r²SCAN+U+rVV10 single point (12 atoms, 25 k-points, spin-polarised): 2.3 min on 4 vCPUs (Intel Xeon).", "r²SCAN+U+rVV10 single point (24 atoms, 60 k-points, spin-polarised): 8.2 min on 32 vCPUs (Intel Xeon).", "r²SCAN+U+rVV10 search for the lowest filling of the orbitals, 2 runs (12 atoms, spin-polarised, light settings): 5.3 min (8 k-points) and 15 min (2×2×2 k-mesh) on 4 vCPUs (Intel Xeon).", "r²SCAN+U+rVV10 search for the lowest filling of the orbitals (24 atoms, 6 k-points, spin-polarised, light settings): 77 s on 16 vCPUs (Intel Xeon).", "r²SCAN+U+rVV10 single point (12 atoms, 25 k-points, spin-polarised): 32 s on 4 vCPUs (Intel Xeon).", "r²SCAN+U+rVV10 single point, 36 runs: from 8 s (12 atoms, 60 k-points, light settings) to 2.9 min (12 atoms, 294 k-points, spin-polarised) on 16 vCPUs, summing to 20 min.", "r²SCAN+U+rVV10 relaxation, 5 runs (12 atoms, spin-polarised): from 27 s (120 k-points, 2 steps) to 3.2 min (112 k-points, 20 steps) on 16 vCPUs, summing to 8.5 min.", "r²SCAN+U+rVV10 single point with band energies, 3 runs (24 atoms, 147 k-points, spin-polarised): from 54 s (bands at 30 k-points) to 3.6 min (bands at 140 k-points) on 16 vCPUs, summing to 6.6 min.", "Together these used 16 vCPU-hours."]}}